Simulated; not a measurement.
{"formula": "K4NaPu3O12", "space_group": "C2/m", "property": "orbital make-up of the electronic states", "method": {"name": "r²SCAN+U (U = 1 eV on Pu), with Löwdin's projections of the states", "program": "dft", "known_error": "We haven't tested it with a U on an f shell, and without a U another choice of orbitals often changes a share by 10 to 60% of itself, and typically moves a centre by 0.1 eV, or by 0.3 for an early metal's d and 0.7 for a metal's p."}, "notes": ["The DFT code projects the states on free atoms' orbitals, made orthogonal by Löwdin's method, and our own script averages over energy, so counts and shares are approximate.", "A shell's centre is the mean energy of the middle 80% of its filled states, over all its element's atoms, and its marks are the means around their 10% and 90% points. Its count includes its share of the bonds, so a formally empty shell has one too.", "What a shell has below the lowest energy that is counted, as in the 2s bands of N, O and F, is left out, so its count can be short.", "Energies are from the valence-band top, and states are counted down to −12 eV, or −17 for K 3p. A shell may have gaps between its marks, so its centre is a mean and needn't be a level. Weight in a distant band can pull a mark far out, and the centre too.", "The U lowers the filled states of the shell that it acts on and raises the empty ones, so these figures depend on its size.", "In reality the 5f states of Pu are much changed by spin–orbit coupling and by correlation, which are left out, so their figures are only a rough guide.", "The shares of the highest filled and the lowest empty state are means over any states that are degenerate with them. Those within 0.3 eV can differ, since a flatter band nearby can outweigh that state.", "The rest of the states lies in shells that aren't named, such as most elements' outer s, or in no orbital, as between the atoms. Most metals' empty p shells aren't projected on, so their neighbours' counts and shares take in part of that weight.", "The d shell of Pu is wide enough to take in part of the neighbours' states, so its weight in the filled states can be too high.", "The remaining notes are on the crystal's structure and ground state.", "With spin–orbit coupling a gap in r²SCAN+U is usually too narrow, so it needn't be nearer the real one than the gap without.", "r²SCAN+U can choose the wrong magnetic order, or give one to a crystal that really has none.", "With a U, an order of the f orbitals can distort a crystal far more than it really does."], "caution": "The crystal's structure or ground state is in some doubt; see the notes after the results.", "structure": {"cell": {"a": 8.533, "b": 12.061, "c": 7.379, "beta": 125.12}, "sites": [["K", "2a", 0, 0, 0], ["K", "2b", 0, 0.5, 0], ["K", "4f", 0.25, 0.25, 0.5], ["Na", "2c", 0, 0, 0.5], ["Pu", "2d", 0, 0.5, 0.5], ["Pu", "4e", 0.25, 0.25, 0], ["O", "4g", 0, 0.257, 0], ["O", "4i", 0.2884, 0, 0.514], ["O", "8j", 0.1288, 0.3791, 0.7412], ["O", "8j", 0.1328, 0.1418, 0.7832]], "relaxed_in": "r²SCAN+U (U = 1 eV on Pu)", "starting_structure": "a calculated one from the Alexandria database"}, "values": {"filled_shells": {"K 3p": {"electrons_per_atom": 6.0, "centre_eV": -12.39, "lower_mark_eV": -12.5, "upper_mark_eV": -12.3}, "Pu 6d": {"electrons_per_atom": 1.6, "centre_eV": -3.77, "lower_mark_eV": -4.4, "upper_mark_eV": -2.4}, "Pu 5f": {"electrons_per_atom": 4.7, "centre_eV": -2.28, "lower_mark_eV": -3.5, "upper_mark_eV": -0.7}, "O 2p": {"electrons_per_atom": 4.6, "centre_eV": -2.73, "lower_mark_eV": -4.2, "upper_mark_eV": -1.0}}, "shares_within_0.3_eV_of_the_valence_band_top_percent": {"Pu 5f": 54, "O 2p": 42, "Pu 6d": 1, "the rest": 3}, "shares_within_0.3_eV_of_the_conduction_band_bottom_percent": {"Pu 5f": 89, "O 2p": 8, "Pu 6d": 1, "the rest": 3}, "shares_of_the_highest_filled_state_percent": {"Pu 5f": 55, "O 2p": 42, "the rest": 3}, "shares_of_the_lowest_empty_state_percent": {"Pu 5f": 97, "O 2p": 1, "the rest": 2}, "other_spins_edge_below_the_valence_band_top_eV": 0.69, "other_spins_edge_above_the_conduction_band_bottom_eV": 0.34, "top_and_bottom_have_opposite_spins": false}, "ground_state": {"method": "r²SCAN+U", "program": "dft", "energy_above_hull_meV_per_atom": 0, "magnetic_order": "ferrimagnetic"}, "notes_on_the_results": {"notes": ["The highest energy at which K 3p holds most of the states is −12.31 eV, and the next band begins 7.35 eV above that.", "The remaining notes are on the crystal's structure and ground state.", "The crystal's relaxation began in space group Im-3m with 20 atoms in the primitive cell, and didn't keep that symmetry.", "The ground state's moments on plutonium are the spins alone, without the orbital moments that spin–orbit coupling brings. The real moments on plutonium, and their order, may be quite different, or they may vanish.", "The electrons with a U may settle in several states, and this is the lowest that a search found in this cell."]}, "run_times": {"this_property": ["r²SCAN+U single point with density of states (20 atoms, 5×5×5 k-mesh, 9×9×9 k-mesh for the density of states, spin-polarised): 3.5 min on 16 vCPUs (Intel Xeon)."]}}